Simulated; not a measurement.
{"formula": "FrFeF6", "space_group": "R-3m", "property": "Bader charges", "method": {"name": "r²SCAN+U (U = 2.5 eV on Fe), with Bader's analysis of the density", "program": "our DFT code", "known_error": "In our tests on over 100 crystals, our DFT code's and VASP's mean charges of an element differed by 0.01 e in the median, and by about 0.3 e at most, in perchlorates, where our DFT code's match a calculation with all the electrons."}, "notes": ["A Bader charge is not an oxidation state: in a salt it's usually smaller, and in an alloy it also counts how the atoms share the space.", "Our own script averages the atoms' charges, and gives any maximum of the density on a bond between two like atoms of a non-metal or metalloid to those atoms.", "The values leave out spin–orbit coupling.", "The remaining notes are on the crystal's structure and ground state.", "Nearly all the compounds of Fr from which the hull is built are copies of like elements' compounds, so a missing competing phase is likelier than usual.", "In our tests on five chlorides and bromides, the gap in r²SCAN with a U was up to 1.5 eV too narrow. We have tested no fluoride, whose gap may be several eV too narrow.", "With spin–orbit coupling a gap in r²SCAN+U is usually too narrow, so it needn't be nearer the real one than the gap without.", "r²SCAN+U can choose the wrong magnetic order, or give one to a crystal that really has none."], "structure": {"cell": {"a": 7.926, "c": 8.006}, "sites": [["Fr", "3a", 0, 0, 0], ["Fe", "3b", 0, 0, 0.5], ["F", "18h", 0.1041, 0.8959, 0.6276]], "relaxed_in": "r²SCAN+U (U = 2.5 eV on Fe)", "starting_structure": "a guess, made by putting other elements into another crystal's structure, with its cell estimated from like compounds, by learned potentials and a fit to DFT's volumes"}, "values": {"mean_charges_e": {"Fr": 1.0, "Fe": 2.31, "F": -0.55}, "mean_basin_volumes_Å3": {"Fr": 39.7, "Fe": 5.6, "F": 16.5}}, "ground_state": {"method": "r²SCAN+U", "program": "our DFT code", "energy_above_hull_meV_per_atom": 0, "magnetic_order": "antiferromagnetic"}, "run_times": {"this_property": ["Our DFT code, r²SCAN+U single point with Bader charges (16 atoms, 175 k-points, spin-polarised): 39 s on 16 vCPUs (Intel Xeon)."]}}